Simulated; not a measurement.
{"material": "Bi(0001) on ZrSi₂(001) (C49 structure)", "family": "metal films on silicides and a germanide", "design": {"metal": "Bi(0001)", "substrate": "ZrSi2(001)"}, "interface": "Bi(0001) on ZrSi₂(001) (C49 structure)", "metal_structure": "α-arsenic", "model": "A clean film on a clean face, at 0 K. It is strained to a common cell with at least six of its atoms to a layer, and never to a smaller one or a multiple of that, even where the two lattices match, so it usually meets the face at many different sites. The work of adhesion is the work to part them, or twice the metal's surface energy if that is less. The contact angle follows from it by the Young–Dupré equation.", "method": "r²SCAN+rVV10 with PAW at 450 eV, in the DFT code. The learned potential PET-MAD searched for the face's reconstruction and the film's placing, and DFT relaxed the lowest that it found, with the ceramic's lower half held and the film's outer layers rigid. There is no dipole correction. Each material's crystal and surface energy, and an insulator's band edges, were calculated once beforehand, and aren't among this design's timed runs.", "check_against_measurements": {"summary": "No measurement of wetting was found for these crystals, so the values are unchecked. On insulating oxides and halides, the same method's changes were 0.73 J/m² off, against 0.84 for predicting none.", "properties": {}}, "warnings": ["There is no spin–orbit coupling, which weakens the bonds of metallic bismuth, and lowers the conduction edge of a compound of lead or bismuth."], "work_of_adhesion_J_per_m2": 0.62, "work_to_part_J_per_m2": 0.8, "work_to_part_before_sides_relax_J_per_m2": 0.89, "work_to_part_by_PET_MAD_J_per_m2": 0.61, "given_back_as_sides_relax_J_per_m2": {"film": 0.07, "ceramic": 0.02}, "contact_angle_degrees": 0, "metal_surface_energy_J_per_m2": 0.31, "ceramic_surface_energy_mean_of_both_faces_J_per_m2": 1.75, "first_layer_above_highest_ceramic_atom_angstrom": 2.45, "first_layer_to_nearest_ceramic_atom": {"Bi–Zr": {"least_angstrom": 3.05, "mean_angstrom": 3.6, "film_atoms": 8, "film_atoms_near_the_least": 4, "near_means_within_angstrom": 0.35}, "Bi–Si": {"least_angstrom": 2.92, "mean_angstrom": 3.14, "film_atoms": 8, "film_atoms_near_the_least": 6, "near_means_within_angstrom": 0.35}}, "in_the_top_angstrom_of_a_cell_of_the_bare_face": "2 Si and 1 Zr", "area_angstrom2": 136.4, "film_principal_strains": [0.0188, -0.0544], "angle_as_laid_between_film_shortest_in_plane_bond_and_face_shortest_repeat_degrees": 0.0, "k_mesh": [2, 2, 1], "crystals": ["ZrSi₂ is indexed in Cmcm, with a = 3.685 Å, b = 14.809 Å, c = 3.661 Å, as DFT relaxed it. It started from the Crystallography Open Database's entry 1532424, which PET-MAD relaxed first.", "Bi is indexed in R-3m, with a = 4.521 Å, c = 12.034 Å, as DFT relaxed it. It started from the Crystallography Open Database's entry 9009658, which PET-MAD relaxed first."], "structure_relaxed_by_PET_MAD": {"cell_angstrom": [[-9.409, -7.151, 0.0], [4.961, -10.727, 0.0], [0.0, 0.0, 32.846]], "elements": ["Zr", "Zr", "Zr", "Zr", "Zr", "Si", "Si", "Si", "Si", "Si", "Si", "Si", "Si", "Si", "Si", "Zr", "Zr", "Zr", "Zr", "Zr", "Si", "Si", "Si", "Si", "Si", "Si", "Si", "Si", "Si", "Si", "Zr", "Zr", "Zr", "Zr", "Zr", "Si", "Si", "Si", "Si", "Si", "Si", "Si", "Si", "Si", "Si", "Zr", "Zr", "Zr", "Zr", "Zr", "Si", "Si", "Si", "Si", "Si", "Si", "Si", "Si", "Si", "Si", "Zr", "Zr", "Zr", "Zr", "Zr", "Si", "Si", "Si", "Si", "Si", "Si", "Si", "Si", "Si", "Si", "Zr", "Zr", "Zr", "Zr", "Zr", "Si", "Si", "Si", "Si", "Si", "Si", "Si", "Si", "Si", "Si", "Bi", "Bi", "Bi", "Bi", "Bi", "Bi", "Bi", "Bi", "Bi", "Bi", "Bi", "Bi", "Bi", "Bi", "Bi", "Bi", "Bi", "Bi", "Bi", "Bi", "Bi", "Bi", "Bi", "Bi", "Bi", "Bi", "Bi", "Bi", "Bi", "Bi", "Bi", "Bi", "Bi", "Bi", "Bi", "Bi", "Bi", "Bi", "Bi", "Bi", "Bi", "Bi", "Bi", "Bi", "Bi", "Bi", "Bi", "Bi"], "positions_angstrom": [[-5.048, -13.932, 5.695], [-4.159, -10.356, 5.695], [-3.269, -6.781, 5.695], [-2.379, -3.205, 5.695], [3.472, -10.356, 5.695], [-0.818, -5.492, 5.5], [0.072, -1.917, 5.5], [-3.486, -16.219, 5.5], [-2.597, -12.644, 5.5], [-1.707, -9.068, 5.5], [-6.652, -11.634, 5.736], [-5.762, -8.059, 5.736], [-4.872, -4.483, 5.736], [0.978, -11.634, 5.736], [1.868, -8.059, 5.736], [0.578, -3.941, 7.399], [-7.942, -7.516, 7.399], [-2.091, -14.667, 7.399], [-1.202, -11.092, 7.399], [-0.312, -7.516, 7.399], [-3.852, -12.33, 7.464], [-2.962, -8.755, 7.464], [-2.073, -5.18, 7.464], [-1.183, -1.604, 7.464], [-4.742, -15.906, 7.464], [2.254, -6.256, 7.385], [-6.266, -9.832, 7.385], [-5.376, -6.256, 7.385], [0.475, -13.407, 7.385], [1.364, -9.832, 7.385], [-5.077, -13.924, 9.293], [-4.187, -10.349, 9.293], [-3.298, -6.773, 9.293], [-2.408, -3.198, 9.293], [3.443, -10.349, 9.293], [-0.587, -5.549, 9.293], [0.302, -1.974, 9.293], [-3.256, -16.276, 9.293], [-2.366, -12.7, 9.293], [-1.477, -9.125, 9.293], [-6.702, -11.622, 9.293], [-5.813, -8.046, 9.293], [-4.923, -4.47, 9.293], [0.928, -11.622, 9.293], [1.818, -8.046, 9.293], [0.635, -3.954, 11.119], [-7.891, -7.537, 11.115], [-2.048, -14.684, 11.115], [-1.155, -11.096, 11.115], [-0.256, -7.521, 11.116], [-3.894, -12.32, 11.139], [-2.996, -8.742, 11.138], [-2.08, -5.174, 11.144], [-1.192, -1.605, 11.144], [-4.778, -15.902, 11.138], [2.269, -6.254, 11.09], [-6.253, -9.838, 11.09], [-5.37, -6.263, 11.087], [0.478, -13.406, 11.084], [1.374, -9.826, 11.087], [-5.063, -13.936, 13.024], [-4.169, -10.344, 13.025], [-3.273, -6.762, 13.008], [-2.389, -3.202, 12.997], [3.458, -10.37, 13.007], [-0.569, -5.54, 12.994], [0.314, -1.987, 12.996], [-3.305, -16.292, 12.971], [-2.407, -12.689, 12.956], [-1.511, -9.087, 12.971], [-6.73, -11.615, 13.041], [-5.825, -8.034, 13.015], [-4.93, -4.455, 12.985], [0.914, -11.634, 12.986], [1.803, -8.053, 13.015], [0.618, -3.951, 14.836], [-7.896, -7.516, 14.792], [-2.102, -14.674, 14.734], [-1.208, -11.08, 14.736], [-0.271, -7.536, 14.789], [-3.65, -12.383, 14.955], [-2.786, -8.781, 14.956], [-1.932, -5.202, 14.894], [-1.049, -1.65, 14.896], [-4.577, -15.967, 14.955], [2.212, -6.251, 14.702], [-6.303, -9.818, 14.704], [-5.45, -6.206, 14.64], [0.363, -13.381, 14.652], [1.273, -9.842, 14.641], [-8.885, -8.672, 17.497], [-10.018, -13.216, 17.496], [-6.863, -16.18, 17.135], [-14.124, -14.689, 17.118], [-11.018, -17.729, 17.724], [-13.034, -10.047, 17.348], [-15.204, -19.008, 16.971], [-12.098, -22.084, 17.72], [-11.384, -7.937, 18.974], [-12.578, -12.7, 18.957], [-9.194, -15.76, 19.15], [-16.37, -13.959, 19.148], [-13.656, -17.155, 19.033], [-10.31, -20.215, 19.331], [-8.131, -11.276, 18.95], [-14.7, -21.364, 19.028], [-9.718, -6.124, 21.722], [-10.83, -10.593, 21.722], [-7.794, -13.722, 21.722], [-14.979, -11.934, 21.722], [-11.942, -15.062, 21.722], [-8.906, -18.191, 21.722], [-16.091, -16.403, 21.722], [-13.054, -19.532, 21.722], [-9.077, -8.656, 23.335], [-10.189, -13.126, 23.335], [-7.152, -16.254, 23.335], [-14.337, -14.467, 23.335], [-11.301, -17.595, 23.335], [-13.225, -9.997, 23.335], [-15.449, -18.936, 23.335], [-12.413, -22.065, 23.335], [-11.472, -8.06, 25.733], [-12.584, -12.53, 25.733], [-9.547, -15.658, 25.733], [-16.732, -13.871, 25.733], [-13.696, -16.999, 25.733], [-10.659, -20.128, 25.733], [-8.435, -11.189, 25.733], [-14.808, -21.469, 25.733], [-9.718, -6.124, 27.346], [-10.83, -10.593, 27.346], [-7.794, -13.722, 27.346], [-14.979, -11.934, 27.346], [-11.942, -15.062, 27.346], [-8.906, -18.191, 27.346], [-16.091, -16.403, 27.346], [-13.054, -19.532, 27.346]]}, "structure_relaxed_by_DFT": {"cell_angstrom": [[-9.409, -7.151, 0.0], [4.961, -10.727, 0.0], [0.0, 0.0, 32.846]], "elements": ["Zr", "Zr", "Zr", "Zr", "Zr", "Si", "Si", "Si", "Si", "Si", "Si", "Si", "Si", "Si", "Si", "Zr", "Zr", "Zr", "Zr", "Zr", "Si", "Si", "Si", "Si", "Si", "Si", "Si", "Si", "Si", "Si", "Zr", "Zr", "Zr", "Zr", "Zr", "Si", "Si", "Si", "Si", "Si", "Si", "Si", "Si", "Si", "Si", "Zr", "Zr", "Zr", "Zr", "Zr", "Si", "Si", "Si", "Si", "Si", "Si", "Si", "Si", "Si", "Si", "Zr", "Zr", "Zr", "Zr", "Zr", "Si", "Si", "Si", "Si", "Si", "Si", "Si", "Si", "Si", "Si", "Zr", "Zr", "Zr", "Zr", "Zr", "Si", "Si", "Si", "Si", "Si", "Si", "Si", "Si", "Si", "Si", "Bi", "Bi", "Bi", "Bi", "Bi", "Bi", "Bi", "Bi", "Bi", "Bi", "Bi", "Bi", "Bi", "Bi", "Bi", "Bi", "Bi", "Bi", "Bi", "Bi", "Bi", "Bi", "Bi", "Bi", "Bi", "Bi", "Bi", "Bi", "Bi", "Bi", "Bi", "Bi", "Bi", "Bi", "Bi", "Bi", "Bi", "Bi", "Bi", "Bi", "Bi", "Bi", "Bi", "Bi", "Bi", "Bi", "Bi", "Bi"], "positions_angstrom": [[-5.048, -13.932, 5.695], [-4.159, -10.356, 5.695], [-3.269, -6.781, 5.695], [-2.379, -3.205, 5.695], [3.472, -10.356, 5.695], [-0.818, -5.492, 5.5], [0.072, -1.917, 5.5], [-3.486, -16.219, 5.5], [-2.597, -12.644, 5.5], [-1.707, -9.068, 5.5], [-6.652, -11.634, 5.736], [-5.762, -8.059, 5.736], [-4.872, -4.483, 5.736], [0.978, -11.634, 5.736], [1.868, -8.059, 5.736], [0.578, -3.941, 7.399], [-7.942, -7.516, 7.399], [-2.091, -14.667, 7.399], [-1.202, -11.092, 7.399], [-0.312, -7.516, 7.399], [-3.852, -12.33, 7.464], [-2.962, -8.755, 7.464], [-2.073, -5.18, 7.464], [-1.183, -1.604, 7.464], [-4.742, -15.906, 7.464], [2.254, -6.256, 7.385], [-6.266, -9.832, 7.385], [-5.376, -6.256, 7.385], [0.475, -13.407, 7.385], [1.364, -9.832, 7.385], [-5.077, -13.924, 9.293], [-4.187, -10.349, 9.293], [-3.298, -6.773, 9.293], [-2.408, -3.198, 9.293], [3.443, -10.349, 9.293], [-0.587, -5.549, 9.293], [0.302, -1.974, 9.293], [-3.256, -16.276, 9.293], [-2.366, -12.7, 9.293], [-1.477, -9.125, 9.293], [-6.702, -11.622, 9.293], [-5.813, -8.046, 9.293], [-4.923, -4.47, 9.293], [0.928, -11.622, 9.293], [1.818, -8.046, 9.293], [0.624, -3.952, 11.123], [-7.901, -7.532, 11.123], [-2.058, -14.679, 11.118], [-1.167, -11.097, 11.118], [-0.269, -7.522, 11.124], [-3.884, -12.323, 11.142], [-2.989, -8.748, 11.136], [-2.082, -5.178, 11.133], [-1.192, -1.602, 11.134], [-4.768, -15.901, 11.136], [2.264, -6.256, 11.102], [-6.256, -9.836, 11.102], [-5.376, -6.26, 11.096], [0.469, -13.406, 11.088], [1.366, -9.828, 11.096], [-5.045, -13.941, 13.038], [-4.152, -10.351, 13.037], [-3.264, -6.768, 13.007], [-2.384, -3.204, 12.979], [3.47, -10.369, 13.008], [-0.606, -5.529, 12.978], [0.278, -1.982, 12.978], [-3.304, -16.281, 12.964], [-2.399, -12.692, 12.956], [-1.517, -9.099, 12.964], [-6.723, -11.617, 13.032], [-5.815, -8.031, 13.022], [-4.925, -4.464, 12.988], [0.922, -11.625, 12.988], [1.808, -8.059, 13.022], [0.593, -3.944, 14.79], [-7.937, -7.527, 14.755], [-2.099, -14.68, 14.736], [-1.203, -11.077, 14.736], [-0.305, -7.508, 14.754], [-3.637, -12.385, 14.95], [-2.794, -8.782, 14.938], [-1.963, -5.177, 14.888], [-1.088, -1.656, 14.887], [-4.58, -15.963, 14.939], [2.184, -6.251, 14.679], [-6.329, -9.806, 14.68], [-5.46, -6.209, 14.655], [0.361, -13.379, 14.629], [1.267, -9.833, 14.656], [-8.827, -8.609, 17.518], [-9.991, -13.305, 17.524], [-6.876, -16.275, 17.231], [-14.091, -14.591, 17.227], [-11.02, -17.731, 17.718], [-12.949, -10.077, 17.33], [-15.192, -19.008, 16.973], [-12.106, -22.083, 17.716], [-11.35, -8.0, 19.058], [-12.508, -12.662, 19.063], [-9.201, -15.817, 19.214], [-16.36, -13.903, 19.208], [-13.655, -17.147, 19.019], [-10.271, -20.229, 19.268], [-8.152, -11.27, 18.874], [-14.707, -21.372, 19.021], [-9.695, -6.13, 21.642], [-10.807, -10.6, 21.642], [-7.771, -13.728, 21.642], [-14.956, -11.941, 21.642], [-11.92, -15.069, 21.642], [-8.883, -18.198, 21.642], [-16.068, -16.41, 21.642], [-13.032, -19.539, 21.642], [-9.054, -8.663, 23.255], [-10.166, -13.133, 23.255], [-7.129, -16.261, 23.255], [-14.314, -14.473, 23.255], [-11.278, -17.602, 23.255], [-13.202, -10.004, 23.255], [-15.427, -18.943, 23.255], [-12.39, -22.071, 23.255], [-11.449, -8.067, 25.654], [-12.561, -12.537, 25.654], [-9.524, -15.665, 25.654], [-16.71, -13.878, 25.654], [-13.673, -17.006, 25.654], [-10.636, -20.135, 25.654], [-8.412, -11.196, 25.654], [-14.785, -21.476, 25.654], [-9.695, -6.13, 27.266], [-10.807, -10.6, 27.266], [-7.771, -13.728, 27.266], [-14.956, -11.941, 27.266], [-11.92, -15.069, 27.266], [-8.883, -18.198, 27.266], [-16.068, -16.41, 27.266], [-13.032, -19.539, 27.266]]}, "work_of_adhesion_is_capped": "The calculated work to part is larger than the metal's own work of cohesion, so the work of adhesion is the latter. The work to part is the interface's, and a margin of under about 0.1 J/m² doesn't settle which would break first.", "run_times": ["search of a film's placings with PET-MAD (138 atoms): 134 s on 16 vCPUs (AMD EPYC).", "r²SCAN+rVV10 relaxation of a slab, 5 runs (48 to 138 atoms): 35 to 174 s each on 16 vCPUs (AMD EPYC, Intel Xeon)."]}